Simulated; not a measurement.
{"formula": "HfIr3Ga2", "space_group": "P4/mmm", "property": "Mössbauer parameters", "of": {"nucleus": "193Ir"}, "method": {"name": "r²SCAN", "program": "dft", "known_error": "These runs use's own PAW data, which differ from the ground state's."}, "notes": ["Spin–orbit coupling is left out, which can move the gradients at and beside Hf and Ir. In our tests it moved some heavy elements' by next to nothing, and Bi's in Bi₂Se₃ by over half."], "structure": {"cell": {"a": 2.986, "c": 10.034}, "sites": [["Hf", "1a", 0, 0, 0], ["Ir", "1d", 0.5, 0.5, 0.5], ["Ir", "2h", 0.5, 0.5, 0.1906], ["Ga", "2g", 0, 0, 0.3431]], "relaxed_in": "r²SCAN", "starting_structure": "a calculated one from the Alexandria database"}, "values": {"sites": {"Ir1": {"isomer_shift_mm_per_s": -1.25, "quadrupole_splitting_mm_per_s": -0.29, "Vzz_1e21_V_per_m2": -1.89, "asymmetry": 0, "Vzz_axis": "along c"}, "Ir2": {"isomer_shift_mm_per_s": 0.14, "quadrupole_splitting_mm_per_s": -0.48, "Vzz_1e21_V_per_m2": -3.14, "asymmetry": 0, "Vzz_axis": "along c"}}, "mean_isomer_shift_mm_per_s": -0.32}, "ground_state": {"method": "r²SCAN", "program": "dft", "energy_above_hull_meV_per_atom": 86, "magnetic_order": "none"}, "notes_on_the_results": {"notes": ["The parameters are for atoms at rest. Velocities are for the γ ray of 73 keV. The splitting has the sign of eQVzz, for the ground level's tabulated quadrupole moment Q of +751 mb (Stone, IAEA, INDC(NDS)-0833, 2021). A site's number counts its element's sites in the structure's order.", "By Löwdin's projections in the DFT code, Ir1's d orbitals hold 8.15 electrons, and dxy + dx²−y² − (dxz + dyz)/2 − dz² is −0.07, with z along the axis of Vzz; Ir2's d orbitals hold 8.05 electrons, and dxy + dx²−y² − (dxz + dyz)/2 − dz² is −0.09, with z along the axis of Vzz. These counts move charge from anions to cations, so they compare only between sites with like neighbours, and to about 0.03 electron. A positive imbalance makes Vzz more positive, but uneven p orbitals, which aren't counted, often outweigh it.", "The isomer shift is against Ir metal, from the density at the nucleus by a straight line that is fitted to the measured shifts of 7 sites. So few sites make the known error itself unsure, and five of them are complex ions, which we calculated in salts of our own choice."]}, "run_times": {"this_property": ["r²SCAN single point with electric field gradients (6 atoms, 4,332 k-points): 46 s on 4 vCPUs (Intel Xeon).", "r²SCAN single point with electric field gradients on a coarser k-mesh as a check (6 atoms, 2,048 k-points): 32 s on 4 vCPUs (Intel Xeon).", "r²SCAN single point (6 atoms, 972 k-points): 19 s on 4 vCPUs (Intel Xeon).", "Together these used 6.5 vCPU-minutes."]}}